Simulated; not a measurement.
{"material": "amorphous Al₃₄Ge₃₁Si₃₀Sr₅ oxide", "family": "silicate glasses and oxynitrides", "design": {"base": "Al", "second": "Sr", "second_percent": 5, "third": "Si", "third_percent": 30, "fourth": "Ge", "fourth_percent": 31, "nitrogen": 0}, "nominal_atomic_percent": {"Al": 12.23, "Ge": 11.15, "O": 64.03, "Si": 10.79, "Sr": 1.8}, "method": "One cell of this glass, which learned potentials quenched from the melt and DFT then relaxed. One cell's values scatter about the glass's. Springs kept the hot anions from pairing. So fast a quench leaves more disorder than a real glass has, and the composition may really crystallise or unmix. VASP then calculated the cells in r²SCAN+rVV10 at one k-point, without spin. A cell counts as relaxed if no force is over 0.15 eV/Å. A learned potential proposes how the ions follow a strain or a field, and directions in which it slides are pinned. That can leave one cell's modulus a fifth too high. The moduli are Voigt's averages, an upper bound. Neighbours are counted within 1.32 times the cation's usual distance to its three nearest anions, and their means are over the cations. The mean bond length averages each kind of bond's median. The formation energy is from the elements' crystals and molecules, whose runs had their own cutoff and k-meshes, with no correction. The electrons' responses are plain r²SCAN's. The spectrum is of independent electrons on a finer mesh, with the empty bands raised by HSE06's shift. Tauc's line is fitted where α is 30,000 to 200,000 per cm, and no gap is given where it ends well below the cells' lowest transitions. The index is at 633 nm, from ε∞ in a finite field, with that spectrum's dispersion.", "check_against_measurements": {"summary": "Against measurements on dense films and bulk glasses of oxides and oxynitrides, this method's mean error, and its root-mean-square error in a change, were: density 1% low and 5% (45 cases); Young's modulus 18% low and 21% (29 cases); index 1% high and 3% (34 cases); dielectric constant κ 3% low and 37% (76 cases); Tauc gap 13% low and 23% (31 cases, and 1 with no value). Over amorphous materials of all sorts, they were 1% high and 2% for 50 bond lengths, and 1% high and 13% for 53 coordination numbers. No formation energy or thermal conductivity was compared.", "properties": {"density": {"bar": "met", "least_change_taken_as_resolved": "12%"}, "Young's modulus": {"bar": "missed, with an error in a change of 21% (23% among films), against a bar of 11% and 64% for predicting no change", "least_change_taken_as_resolved": "26%"}, "refractive index": {"bar": "missed, with an error in a change of 4.1% among films, against a bar of 3.5% and 19% for predicting no change", "least_change_taken_as_resolved": "7%"}, "dielectric constant κ": {"bar": "missed, with an error in a change of 37% (45% among films), against a bar of 15% and 90% for predicting no change", "least_change_taken_as_resolved": "57%"}, "Tauc gap": {"bar": "missed, with an error in a change of 23%, against a bar of 9% and 39% for predicting no change", "least_change_taken_as_resolved": "26%"}, "mean bond length": {"bar": "missed, with an error in a change of 2.7% among films, against a bar of 2% and 22% for predicting no change", "least_change_taken_as_resolved": "4%"}, "mean coordination number": {"bar": "missed, with an error in a change of 13% (15% among films), against a bar of 10% and 69% for predicting no change", "least_change_taken_as_resolved": "17%"}}}, "atoms_in_the_cell": {"Al": 12, "Ge": 11, "O": 62, "Si": 10, "Sr": 2}, "density_g_per_cm3": 3.512, "youngs_modulus_gpa": 92.776, "mean_coordination": 4.457, "mean_bond_length_angstrom": 1.832, "formation_energy_ev_per_atom": -2.623, "bulk_modulus_gpa": 60.639, "shear_modulus_gpa": 37.259, "failures": [], "structure_from_the_learned_potential": {"cubic_cell_side_angstrom": 10.706, "positions_angstrom": {"Al": [[8.272, 10.497, 0.388], [4.413, 5.0, 6.361], [3.917, 9.237, 3.961], [0.245, 8.381, 8.045], [8.049, 5.281, 2.605], [5.792, 7.838, 5.585], [1.124, 8.045, 5.028], [6.986, 1.797, 7.128], [5.04, 3.888, 3.596], [2.505, 4.533, 8.979], [3.044, 7.111, 7.303], [1.626, 0.504, 4.527]], "Ge": [[1.606, 2.911, 2.457], [0.318, 2.442, 9.284], [1.977, 8.634, 0.322], [6.894, 7.946, 0.409], [2.116, 6.268, 2.563], [7.998, 6.715, 7.69], [4.756, 10.111, 0.932], [6.989, 1.525, 2.562], [5.305, 8.692, 8.669], [2.963, 2.377, 5.82], [4.039, 4.351, 0.502]], "O": [[4.979, 9.452, 5.413], [4.477, 6.797, 6.268], [5.017, 10.244, 7.828], [1.292, 1.921, 5.744], [3.697, 8.652, 0.507], [0.873, 4.027, 8.92], [8.417, 8.71, 0.299], [5.787, 2.348, 3.417], [9.514, 7.328, 8.249], [6.632, 0.248, 1.311], [2.843, 5.364, 7.466], [3.653, 3.82, 5.034], [5.27, 4.451, 7.798], [8.61, 0.269, 9.501], [8.066, 5.803, 6.238], [5.93, 9.42, 10.242], [7.715, 3.234, 6.44], [10.533, 2.626, 2.623], [5.926, 7.032, 9.843], [7.362, 7.898, 4.9], [10.396, 9.959, 7.725], [3.809, 6.298, 2.013], [1.285, 7.439, 1.501], [7.567, 6.2, 0.681], [1.568, 1.195, 9.396], [4.758, 7.615, 3.962], [3.968, 3.709, 2.102], [2.397, 1.762, 3.49], [5.759, 1.318, 6.009], [1.021, 8.119, 9.645], [1.506, 7.88, 6.806], [8.214, 0.581, 6.921], [1.953, 2.342, 0.849], [3.893, 0.682, 0.075], [5.829, 4.714, 5.169], [8.812, 9.23, 3.188], [9.45, 0.347, 1.544], [7.73, 5.42, 8.905], [6.598, 7.937, 7.484], [6.069, 2.092, 8.604], [2.17, 9.438, 4.413], [1.564, 10.296, 0.774], [2.842, 5.411, 10.49], [5.753, 4.466, 0.018], [10.11, 7.977, 5.043], [5.967, 8.009, 1.861], [1.959, 6.755, 4.198], [1.438, 4.673, 2.429], [3.535, 2.566, 7.461], [3.726, 8.035, 8.578], [4.374, 10.21, 2.632], [8.184, 0.967, 3.742], [8.187, 4.27, 4.102], [10.046, 1.876, 7.971], [3.393, 0.621, 5.648], [3.76, 3.294, 9.69], [8.838, 6.743, 3.025], [6.096, 5.44, 2.786], [9.979, 2.629, 10.658], [7.909, 2.664, 1.601], [9.335, 4.656, 1.514], [10.654, 0.256, 4.074]], "Si": [[2.278, 0.919, 0.129], [4.826, 0.094, 6.322], [5.21, 6.81, 2.644], [7.418, 4.498, 5.504], [9.388, 10.706, 3.114], [8.774, 7.912, 4.118], [4.813, 3.032, 8.413], [9.486, 3.054, 1.413], [6.692, 5.588, 10.118], [9.317, 0.382, 8.076]], "Sr": [[10.019, 6.556, 0.145], [9.673, 2.324, 5.286]]}}, "structure_relaxed_by_dft": {"cubic_cell_side_angstrom": 10.672, "positions_angstrom": {"Al": [[8.255, 10.458, 0.369], [4.394, 4.991, 6.361], [3.913, 9.223, 3.945], [0.253, 8.362, 8.017], [8.024, 5.237, 2.553], [5.77, 7.817, 5.568], [1.121, 8.013, 5.014], [6.953, 1.794, 7.113], [5.015, 3.886, 3.598], [2.471, 4.537, 8.958], [3.027, 7.097, 7.289], [1.62, 0.493, 4.542]], "Ge": [[1.639, 2.912, 2.454], [0.301, 2.437, 9.238], [2.001, 8.61, 0.303], [6.896, 7.907, 0.41], [2.11, 6.26, 2.558], [7.993, 6.684, 7.66], [4.775, 10.1, 0.934], [6.961, 1.527, 2.561], [5.3, 8.633, 8.655], [2.941, 2.377, 5.794], [3.992, 4.373, 0.527]], "O": [[4.969, 9.43, 5.397], [4.46, 6.787, 6.261], [5.004, 10.194, 7.821], [1.265, 1.918, 5.751], [3.718, 8.624, 0.544], [0.831, 4.047, 8.922], [8.423, 8.671, 0.297], [5.753, 2.341, 3.418], [9.502, 7.301, 8.239], [6.616, 0.256, 1.293], [2.82, 5.353, 7.443], [3.635, 3.833, 5.024], [5.255, 4.461, 7.806], [8.585, 0.245, 9.444], [8.09, 5.777, 6.201], [5.94, 9.376, 10.215], [7.679, 3.223, 6.418], [10.523, 2.607, 2.623], [5.914, 7.001, 9.801], [7.327, 7.851, 4.869], [10.378, 9.934, 7.657], [3.807, 6.261, 1.994], [1.289, 7.45, 1.513], [7.542, 6.151, 0.679], [1.583, 1.217, 9.325], [4.725, 7.593, 3.946], [3.906, 3.688, 2.126], [2.406, 1.771, 3.527], [5.696, 1.343, 6.012], [1.034, 8.082, 9.602], [1.501, 7.862, 6.782], [8.162, 0.561, 6.87], [1.946, 2.332, 0.843], [3.901, 0.688, 0.051], [5.808, 4.721, 5.164], [8.766, 9.193, 3.167], [9.411, 0.357, 1.537], [7.719, 5.38, 8.867], [6.59, 7.901, 7.451], [6.048, 2.092, 8.597], [2.167, 9.397, 4.394], [1.559, 10.272, 0.738], [2.8, 5.434, 10.458], [5.709, 4.449, 0.036], [10.076, 7.937, 5.017], [5.98, 7.978, 1.871], [1.962, 6.713, 4.207], [1.416, 4.674, 2.391], [3.512, 2.593, 7.438], [3.702, 8.007, 8.577], [4.382, 10.213, 2.635], [8.156, 0.962, 3.739], [8.153, 4.239, 4.064], [9.992, 1.88, 7.916], [3.345, 0.602, 5.666], [3.72, 3.309, 9.675], [8.804, 6.7, 2.997], [6.072, 5.399, 2.772], [9.929, 2.558, 10.617], [7.879, 2.681, 1.613], [9.334, 4.628, 1.482], [10.625, 0.237, 4.064]], "Si": [[2.285, 0.926, 0.096], [4.793, 0.09, 6.324], [5.205, 6.784, 2.639], [7.401, 4.486, 5.474], [9.356, 10.663, 3.104], [8.741, 7.868, 4.09], [4.786, 3.033, 8.41], [9.473, 3.023, 1.408], [6.667, 5.544, 10.073], [9.281, 0.373, 8.014]], "Sr": [[10.021, 6.52, 0.145], [9.641, 2.335, 5.25]]}}, "run_times": ["melt and quench on the learned potential PET-MAD-S 1.6 (with VASP's single points, to correct its pressure), 6 runs (97 to 100 atoms): 6,940 to 15,008 s each on 4 vCPUs (AMD EPYC).", "r²SCAN+rVV10 relaxation in VASP, 6 runs (97 to 100 atoms): 411 to 1,708 s each on 16 vCPUs (AMD EPYC, Intel Xeon).", "r²SCAN response to a field in VASP, 4 runs (97 to 100 atoms): 1,351 to 2,118 s each on 16 vCPUs (AMD EPYC).", "r²SCAN response to a field in VASP (again, by damped steps, as the Born charges had missed their sum rule), 3 runs (98 to 100 atoms): 1,293 to 4,005 s each on 16 vCPUs (AMD EPYC, Intel Xeon).", "r²SCAN+rVV10 force constants in VASP, 4 runs (97 to 100 atoms): 952 to 1,746 s each on 16 vCPUs (AMD EPYC, Intel Xeon).", "r²SCAN+rVV10 elastic constants in VASP, 6 runs (97 to 100 atoms): 1,666 to 2,146 s each on 16 vCPUs (AMD EPYC, Intel Xeon).", "HSE06 levels in VASP, 4 runs (97 to 100 atoms): 167 to 208 s each on 16 vCPUs (AMD EPYC, Intel Xeon).", "r²SCAN optical spectrum in VASP, 4 runs (97 to 100 atoms): 464 to 805 s each on 16 vCPUs (AMD EPYC, Intel Xeon)."]}